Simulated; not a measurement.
{"formula": "Mg4ZnO5", "space_group": "C2/m", "property": "point defect", "of": {"defect": "O vacancy", "site": ["O", "4i", 0.3974, 0, 0.1022]}, "method": {"name": "DD-RSH-CAM supercell at one k-point, with the atoms held where r²SCAN left them after a search in PBEsol, and corrected for its size", "program": "VASP 6.6.1, with our DFT code for the band gap and the permittivities, and pydefect 0.10.1 for the correction", "known_error": "Seven anion vacancies' levels were 0.2 eV from measured ones on average."}, "notes": ["In our tests on nine oxides of Zn, Cd or main-group metals, DD-RSH-CAM's gap was always wider than the measured one, by 0.7 eV on average. So this gap may be too wide, and levels may lie nearer one edge or both than is given.", "The remaining notes are on the crystal's structure and ground state.", "The gap in r²SCAN is typically 20 to 30% too narrow, by our tests."], "caution": "Some of these results are doubtful; see the notes after them.", "values": {"host_band_gap_eV": 7.3, "stable_charges": [2, 1, 0], "further_charges_may_be_stable": true, "transition_levels": [{"charges": "+2/+1", "above_valence_band_eV": 3.74, "below_conduction_band_eV": 3.56}, {"charges": "+1/0", "above_valence_band_eV": 4.4, "below_conduction_band_eV": 2.9}]}, "structure": {"cell": {"a": 9.89, "b": 2.984, "c": 7.304, "beta": 119.53}, "sites": [["Mg", "4i", 0.2017, 0, 0.7996], ["Mg", "4i", 0.4016, 0, 0.602], ["Zn", "2a", 0, 0, 0], ["O", "2c", 0, 0, 0.5], ["O", "4i", 0.2013, 0, 0.303], ["O", "4i", 0.3974, 0, 0.1022]], "relaxed_in": "r²SCAN", "starting_structure": "a calculated one from the Alexandria database"}, "ground_state": {"method": "r²SCAN", "program": "our DFT code", "energy_above_hull_meV_per_atom": 18, "magnetic_order": "none"}, "notes_on_the_results": {"notes": ["Charges from +2 to 0 were calculated, in a supercell of 100 atoms whose images lie 9.9 Å apart. There, at one mean-value k-point, away from Γ, VASP relaxed eight defect structures with PBEsol, and then, with r²SCAN, the best at each charge that the defect held. A relaxation stops, often at its first step in the second functional, once it is predicted to gain under 4 meV more in the first or 8 meV in the second, and that gain is counted. One that runs out of steps may have up to 50 meV left. The size correction (after Kumagai and Oba) uses a static permittivity of 11.5 to 12.3 by axis. Of three sites it is on the one that is lowest at a charge of +2, by 0.41 and 0.66 eV in PBEsol. Its other charges were started only there, and on another site its levels may differ.", "VASP then ran DD-RSH-CAM on three of the defect's structures and on the perfect cell, with the atoms held. Those are the states that were stable in r²SCAN or might become so, and the hybrid hasn't tested any other charge. The valence-band top is the perfect cell's highest level, moved by r²SCAN's step from its k-point to the true top, and the gap of 7.3 eV is DD-RSH-CAM's by our DFT code. DD-RSH-CAM's share of exact exchange falls from 100% at short range to 30% at long range, which is the inverse of the crystal's electronic permittivity, and is half way between at 0.3 Å.", "As the Fermi level rises through the gap, the defect's charge goes from +2 to +1, then 0. (+2/+1) lies 3.74 eV above the valence-band top and 3.56 eV below the conduction-band bottom. (+1/0) lies 4.40 eV above the valence-band top and 2.90 eV below the conduction-band bottom. No negative state was found to be stable in the gap.", "Counting from the valence-band top, the study from r²SCAN's energies, in HSE06's gap of 5.4 eV, has (+2/+1) at 2.54 eV; (+1/0) at 3.05 eV. That puts (+2/+1) 2.86 eV and (+1/0) 2.35 eV below HSE06's conduction-band bottom.", "At a charge of +2, its 4 nearest Mg (at first 2.10 Å away) move about 0.2 Å outwards, and its 2 nearest Zn (at first 2.14 Å away) move about 0.15 Å outwards. At a charge of +1, with one unpaired electron, its 4 nearest Mg (at first 2.10 Å away) move about 0.1 Å outwards, and its 2 nearest Zn (at first 2.14 Å away) move by under 0.05 Å on average. At a charge of 0, its 4 nearest Mg (at first 2.10 Å away) move about 0.05 Å outwards, and its 2 nearest Zn (at first 2.14 Å away) move about 0.25 Å inwards.", "No run was made at a negative charge, since the search stops where PBEsol shows no level of the defect's own for more electrons, so such a state isn't ruled out."]}, "run_times": {"this_property": ["Our DFT code, r²SCAN DFPT permittivity and Born charges with their ground state (10 atoms, 108 k-points, further k-points of its own for the field's response): 9 s on 16 vCPUs (AMD EPYC).", "Our DFT code, RPA@r²SCAN dielectric matrix at one q-point with its ground state (10 atoms, 9 k-points, 842 empty bands, 150 eV screening cutoff): 15 s on 4 vCPUs (AMD EPYC).", "Our DFT code, DD-RSH-CAM single point (10 atoms, 81 k-points): 24 s on 16 vCPUs (AMD EPYC).", "Our DFT code, DD-RSH-CAM's screened stand-in single point with band energies (10 atoms, 81 k-points, bands at 4 k-points): 40 s on 16 vCPUs (AMD EPYC).", "Our DFT code, r²SCAN single point (10 atoms, 108 k-points): 5 s on 4 vCPUs (Intel Xeon 6975P-C).", "Our DFT code, HSE06 single point with band energies (10 atoms, 81 k-points, bands at 4 k-points): 25 s on 16 vCPUs (AMD EPYC).", "Our DFT code, r²SCAN single point with band energies (10 atoms, 225 k-points, bands at 4 k-points): 6 s on 4 vCPUs (AMD EPYC 9R45).", "Our DFT code, r²SCAN DFPT Γ-point phonons, permittivity and Born charges with their ground state (10 atoms, 108 k-points, further k-points of its own for the field's response): 68 s on 4 vCPUs (Intel Xeon Platinum 8488C).", "pydefect, finite-size charge corrections, 10 runs: 2 to 3 s each on 4 vCPUs, summing to 21 s.", "Its runs, timed or not, include those on the perfect crystal, and the semilocal search for the defect's structures."]}}